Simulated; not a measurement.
{"series": "A free film of a compound in the phase antipolar orthorhombic (Pbca) with (010) faces, 6 layers of cations thick, at its crystal's own lattice, with 2 × (O replaced by NH) on each face of the cell", "what_changes": "the compound", "about": "These values are gathered from the members' own records, and the series may have further members that aren't given here. A pair of members is compared in the methods that have both. The methods disagree on it if two put it in opposite orders, each by more than any stated margin, and it's otherwise too close to tell if one is within that margin. Signs are counted likewise. A percentage is null where the mean size is within the margin. Agreement between methods doesn't show that they're right.", "quantities": [{"quantity": "the mean surface energy of its two faces, against free NH3 and H2O at 0 K, in J/m²", "methods_and_checks": ["Single points, in VASP unless another code is named, on r²SCAN+rVV10 structures that the learned potential PET-MAD searched, at 0 K with static nuclei. One-shot HSE06 is HSE06's energy and levels on r²SCAN+rVV10's orbitals, without self-consistency. It hasn't been checked against measurements. A search with twice the effort, from another seed, found a lower form, by over 0.02 J/m², in 3 of 34 films with an ending or moved ions that keep their phase. The largest gain was 0.09 J/m², or 8% of their mean surface energy. The records give the forms so found, but a film with no such start may have missed as much."], "members": [{"member": "HfO2", "note": "The bare film that its change counts from is only metastable, 0.07 J/m² over one that has left the phase, in r²SCAN+rVV10.", "r²SCAN+rVV10": 2.768, "r²SCAN": 2.516, "PBEsol": 2.277, "LDA": 2.484, "one-shot HSE06": 2.26}, {"member": "ZrO2", "note": "The bare film that its change counts from is only metastable, 0.05 J/m² over one that has left the phase, in r²SCAN+rVV10.", "r²SCAN+rVV10": 2.533, "r²SCAN": 2.301, "PBEsol": 2.062, "LDA": 2.273, "one-shot HSE06": 2.067}, {"member": "Hf0.5Zr0.5O2", "note": "The bare film that its change counts from is only metastable, 0.06 J/m² over one that has left the phase, in r²SCAN+rVV10.", "r²SCAN+rVV10": 2.644, "r²SCAN": 2.402, "PBEsol": 2.165, "LDA": 2.375, "one-shot HSE06": 2.159}], "agreement": {"margin": 0.02, "all methods": {"on_each_member's_sign": {"agree": 3, "disagree": 0}, "on_each_pair's_order": {"agree": 3, "disagree": 0}}, "r²SCAN against r²SCAN+rVV10": {"on_each_member's_sign": {"agree": 3, "disagree": 0}, "on_each_pair's_order": {"agree": 3, "disagree": 0}, "mean_difference": -0.242, "mean_absolute_difference_as_percent_of_the_mean_size": 9.1, "mean_absolute_difference_in_changes_between_members_as_percent_of_their_mean_size": 8.5}, "PBEsol against r²SCAN+rVV10": {"on_each_member's_sign": {"agree": 3, "disagree": 0}, "on_each_pair's_order": {"agree": 3, "disagree": 0}, "mean_difference": -0.48, "mean_absolute_difference_as_percent_of_the_mean_size": 18.1, "mean_absolute_difference_in_changes_between_members_as_percent_of_their_mean_size": 8.5}, "LDA against r²SCAN+rVV10": {"on_each_member's_sign": {"agree": 3, "disagree": 0}, "on_each_pair's_order": {"agree": 3, "disagree": 0}, "mean_difference": -0.271, "mean_absolute_difference_as_percent_of_the_mean_size": 10.2, "mean_absolute_difference_in_changes_between_members_as_percent_of_their_mean_size": 10.2}, "one-shot HSE06 against r²SCAN+rVV10": {"on_each_member's_sign": {"agree": 3, "disagree": 0}, "on_each_pair's_order": {"agree": 3, "disagree": 0}, "mean_difference": -0.486, "mean_absolute_difference_as_percent_of_the_mean_size": 18.4, "mean_absolute_difference_in_changes_between_members_as_percent_of_their_mean_size": 17.9}}}, {"quantity": "the film's energy over the compound's usual crystal, against free NH3 and H2O at 0 K, in meV per cation", "methods_and_checks": ["Single points, in VASP unless another code is named, on r²SCAN+rVV10 structures that the learned potential PET-MAD searched, at 0 K with static nuclei. One-shot HSE06 is HSE06's energy and levels on r²SCAN+rVV10's orbitals, without self-consistency. It hasn't been checked against measurements. A search with twice the effort, from another seed, found a lower form, by over 0.02 J/m², in 3 of 34 films with an ending or moved ions that keep their phase. The largest gain was 0.09 J/m², or 8% of their mean surface energy. The records give the forms so found, but a film with no such start may have missed as much."], "members": [{"member": "HfO2", "note": "The bare film that its change counts from is only metastable, 0.07 J/m² over one that has left the phase, in r²SCAN+rVV10.", "r²SCAN+rVV10": 748.2, "r²SCAN": 702.3, "PBEsol": 638.1, "LDA": 678.7, "one-shot HSE06": 648.3}, {"member": "ZrO2", "note": "The bare film that its change counts from is only metastable, 0.05 J/m² over one that has left the phase, in r²SCAN+rVV10.", "r²SCAN+rVV10": 695.6, "r²SCAN": 652.4, "PBEsol": 590.2, "LDA": 631.6, "one-shot HSE06": 604.8}, {"member": "Hf0.5Zr0.5O2", "note": "The bare film that its change counts from is only metastable, 0.06 J/m² over one that has left the phase, in r²SCAN+rVV10.", "r²SCAN+rVV10": 719.5, "r²SCAN": 674.9, "PBEsol": 612.4, "LDA": 653.6, "one-shot HSE06": 624.6}], "agreement": {"margin": 3.0, "all methods": {"on_each_member's_sign": {"agree": 3, "disagree": 0}, "on_each_pair's_order": {"agree": 3, "disagree": 0}}, "r²SCAN against r²SCAN+rVV10": {"on_each_member's_sign": {"agree": 3, "disagree": 0}, "on_each_pair's_order": {"agree": 3, "disagree": 0}, "mean_difference": -44.6, "mean_absolute_difference_as_percent_of_the_mean_size": 6.2, "mean_absolute_difference_in_changes_between_members_as_percent_of_their_mean_size": 5.1}, "PBEsol against r²SCAN+rVV10": {"on_each_member's_sign": {"agree": 3, "disagree": 0}, "on_each_pair's_order": {"agree": 3, "disagree": 0}, "mean_difference": -108.0, "mean_absolute_difference_as_percent_of_the_mean_size": 14.9, "mean_absolute_difference_in_changes_between_members_as_percent_of_their_mean_size": 8.9}, "LDA against r²SCAN+rVV10": {"on_each_member's_sign": {"agree": 3, "disagree": 0}, "on_each_pair's_order": {"agree": 3, "disagree": 0}, "mean_difference": -66.5, "mean_absolute_difference_as_percent_of_the_mean_size": 9.2, "mean_absolute_difference_in_changes_between_members_as_percent_of_their_mean_size": 10.5}, "one-shot HSE06 against r²SCAN+rVV10": {"on_each_member's_sign": {"agree": 3, "disagree": 0}, "on_each_pair's_order": {"agree": 3, "disagree": 0}, "mean_difference": -95.2, "mean_absolute_difference_as_percent_of_the_mean_size": 13.2, "mean_absolute_difference_in_changes_between_members_as_percent_of_their_mean_size": 17.3}}}, {"quantity": "the film's gap, in eV", "methods_and_checks": ["Single points, in VASP unless another code is named, on r²SCAN+rVV10 structures that the learned potential PET-MAD searched, at 0 K with static nuclei. One-shot HSE06 is HSE06's energy and levels on r²SCAN+rVV10's orbitals, without self-consistency. The crystals' ionisation energies in HSE06, one-shot or self-consistent, against 9 from photoemission on oxides and GaN: 7% off on average (our mark is 10%), and 3 are too large in size; the changes between them are 71% off (mark 50%), and 24 of 27 go the right way. This missed our marks. A search with twice the effort, from another seed, found a lower form, by over 0.02 J/m², in 3 of 34 films with an ending or moved ions that keep their phase. The largest gain was 0.09 J/m², or 8% of their mean surface energy. The records give the forms so found, but a film with no such start may have missed as much. With hydrogen on the faces, the levels depend on which of several nearly tied arrangements is lowest. In 33 of our first 94 watered films with several forms, those within 0.1 eV of each other differed by over 0.5 eV in the vacuum's step, and by up to 1.9 eV, or 30% of an ionisation energy. One-shot gaps are wider than self-consistent ones by 10% in TiO2, 32% in CeO2, and within 5% of them in our other compounds that had both."], "members": [{"member": "HfO2", "note": "The bare film that its change counts from is only metastable, 0.07 J/m² over one that has left the phase, in r²SCAN+rVV10.", "r²SCAN+rVV10": 3.99, "one-shot HSE06": 5.1}, {"member": "ZrO2", "note": "The bare film that its change counts from is only metastable, 0.05 J/m² over one that has left the phase, in r²SCAN+rVV10.", "r²SCAN+rVV10": 3.59, "one-shot HSE06": 4.67}, {"member": "Hf0.5Zr0.5O2", "note": "The bare film that its change counts from is only metastable, 0.06 J/m² over one that has left the phase, in r²SCAN+rVV10.", "r²SCAN+rVV10": 3.61, "one-shot HSE06": 4.69}], "agreement": {"margin": 0.05, "one-shot HSE06 against r²SCAN+rVV10": {"on_each_member's_sign": {"agree": 3, "disagree": 0}, "on_each_pair's_order": {"agree": 2, "disagree": 0, "too_close_to_tell": 1}, "mean_difference": 1.09, "mean_absolute_difference_as_percent_of_the_mean_size": 29.2, "mean_absolute_difference_in_changes_between_members_as_percent_of_their_mean_size": 7.5}}}, {"quantity": "the crystal's ionisation energy through the film's faces, as their mean, in eV", "methods_and_checks": ["Single points, in VASP unless another code is named, on r²SCAN+rVV10 structures that the learned potential PET-MAD searched, at 0 K with static nuclei. One-shot HSE06 is HSE06's energy and levels on r²SCAN+rVV10's orbitals, without self-consistency. The crystals' ionisation energies in HSE06, one-shot or self-consistent, against 9 from photoemission on oxides and GaN: 7% off on average (our mark is 10%), and 3 are too large in size; the changes between them are 71% off (mark 50%), and 24 of 27 go the right way. This missed our marks. A search with twice the effort, from another seed, found a lower form, by over 0.02 J/m², in 3 of 34 films with an ending or moved ions that keep their phase. The largest gain was 0.09 J/m², or 8% of their mean surface energy. The records give the forms so found, but a film with no such start may have missed as much. With hydrogen on the faces, the levels depend on which of several nearly tied arrangements is lowest. In 33 of our first 94 watered films with several forms, those within 0.1 eV of each other differed by over 0.5 eV in the vacuum's step, and by up to 1.9 eV, or 30% of an ionisation energy. One-shot gaps are wider than self-consistent ones by 10% in TiO2, 32% in CeO2, and within 5% of them in our other compounds that had both."], "members": [{"member": "HfO2", "note": "The bare film that its change counts from is only metastable, 0.07 J/m² over one that has left the phase, in r²SCAN+rVV10.", "r²SCAN+rVV10": 7.94, "one-shot HSE06": 8.7}, {"member": "ZrO2", "note": "The bare film that its change counts from is only metastable, 0.05 J/m² over one that has left the phase, in r²SCAN+rVV10.", "r²SCAN+rVV10": 7.72, "one-shot HSE06": 8.47}, {"member": "Hf0.5Zr0.5O2", "note": "The bare film that its change counts from is only metastable, 0.06 J/m² over one that has left the phase, in r²SCAN+rVV10.", "r²SCAN+rVV10": 7.81, "one-shot HSE06": 8.56}], "agreement": {"margin": 0.05, "one-shot HSE06 against r²SCAN+rVV10": {"on_each_member's_sign": {"agree": 3, "disagree": 0}, "on_each_pair's_order": {"agree": 3, "disagree": 0}, "mean_difference": 0.753, "mean_absolute_difference_as_percent_of_the_mean_size": 9.6, "mean_absolute_difference_in_changes_between_members_as_percent_of_their_mean_size": 4.5}}}, {"quantity": "the energy of the change from the bare film, against free NH3 and H2O at 0 K, in eV for each (O replaced by NH)", "methods_and_checks": ["Single points, in VASP unless another code is named, on r²SCAN+rVV10 structures that the learned potential PET-MAD searched, at 0 K with static nuclei. One-shot HSE06 is HSE06's energy and levels on r²SCAN+rVV10's orbitals, without self-consistency. It hasn't been checked against measurements. A search with twice the effort, from another seed, found a lower form, by over 0.02 J/m², in 3 of 34 films with an ending or moved ions that keep their phase. The largest gain was 0.09 J/m², or 8% of their mean surface energy. The records give the forms so found, but a film with no such start may have missed as much."], "members": [{"member": "HfO2", "note": "The bare film that its change counts from is only metastable, 0.07 J/m² over one that has left the phase, in r²SCAN+rVV10.", "r²SCAN+rVV10": 0.848, "r²SCAN": 0.886, "PBEsol": 0.73, "LDA": 0.706, "one-shot HSE06": 0.785}, {"member": "ZrO2", "note": "The bare film that its change counts from is only metastable, 0.05 J/m² over one that has left the phase, in r²SCAN+rVV10.", "r²SCAN+rVV10": 0.892, "r²SCAN": 0.928, "PBEsol": 0.778, "LDA": 0.757, "one-shot HSE06": 0.833}, {"member": "Hf0.5Zr0.5O2", "note": "The bare film that its change counts from is only metastable, 0.06 J/m² over one that has left the phase, in r²SCAN+rVV10.", "r²SCAN+rVV10": 0.877, "r²SCAN": 0.913, "PBEsol": 0.74, "LDA": 0.701, "one-shot HSE06": 0.791}], "agreement": {"margin": 0.03, "all methods": {"on_each_member's_sign": {"agree": 3, "disagree": 0}, "on_each_pair's_order": {"agree": 1, "disagree": 0, "too_close_to_tell": 2}}, "r²SCAN against r²SCAN+rVV10": {"on_each_member's_sign": {"agree": 3, "disagree": 0}, "on_each_pair's_order": {"agree": 1, "disagree": 0, "too_close_to_tell": 2}, "mean_difference": 0.0367, "mean_absolute_difference_as_percent_of_the_mean_size": 4.2, "mean_absolute_difference_in_changes_between_members_as_percent_of_their_mean_size": null}, "PBEsol against r²SCAN+rVV10": {"on_each_member's_sign": {"agree": 3, "disagree": 0}, "on_each_pair's_order": {"agree": 1, "disagree": 0, "too_close_to_tell": 2}, "mean_difference": -0.123, "mean_absolute_difference_as_percent_of_the_mean_size": 14.1, "mean_absolute_difference_in_changes_between_members_as_percent_of_their_mean_size": null}, "LDA against r²SCAN+rVV10": {"on_each_member's_sign": {"agree": 3, "disagree": 0}, "on_each_pair's_order": {"agree": 1, "disagree": 0, "too_close_to_tell": 2}, "mean_difference": -0.151, "mean_absolute_difference_as_percent_of_the_mean_size": 17.3, "mean_absolute_difference_in_changes_between_members_as_percent_of_their_mean_size": null}, "one-shot HSE06 against r²SCAN+rVV10": {"on_each_member's_sign": {"agree": 3, "disagree": 0}, "on_each_pair's_order": {"agree": 1, "disagree": 0, "too_close_to_tell": 2}, "mean_difference": -0.0693, "mean_absolute_difference_as_percent_of_the_mean_size": 7.9, "mean_absolute_difference_in_changes_between_members_as_percent_of_their_mean_size": null}}}, {"quantity": "the mean surface stress, in N/m", "methods_and_checks": ["Single points, in VASP unless another code is named, on r²SCAN+rVV10 structures that the learned potential PET-MAD searched, at 0 K with static nuclei. One-shot HSE06 is HSE06's energy and levels on r²SCAN+rVV10's orbitals, without self-consistency. It hasn't been checked against measurements. A search with twice the effort, from another seed, found a lower form, by over 0.02 J/m², in 3 of 34 films with an ending or moved ions that keep their phase. The largest gain was 0.09 J/m², or 8% of their mean surface energy. The records give the forms so found, but a film with no such start may have missed as much."], "members": [{"member": "HfO2", "note": "The bare film that its change counts from is only metastable, 0.07 J/m² over one that has left the phase, in r²SCAN+rVV10.", "r²SCAN+rVV10": -4.08}, {"member": "ZrO2", "note": "The bare film that its change counts from is only metastable, 0.05 J/m² over one that has left the phase, in r²SCAN+rVV10.", "r²SCAN+rVV10": -3.95}, {"member": "Hf0.5Zr0.5O2", "note": "The bare film that its change counts from is only metastable, 0.06 J/m² over one that has left the phase, in r²SCAN+rVV10.", "r²SCAN+rVV10": -4.01}]}]}